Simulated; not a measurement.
{"formula": "Fe7Co", "space_group": "P2/m", "property": "relaxed structure and formation energy", "method": {"name": "r²SCAN", "program": "dft", "known_error": "On magnetic metals in our tests, it missed measured formation enthalpies by 0.08 eV per atom and volumes by 2% on average. Its competing phases and elements may have used one too. Put on one zero, their energies agreed within 0.13 meV per atom in nine of ten, but about one magnetic run in fifty ended in another state."}, "notes": ["A learned potential took the relaxation's first steps, and DFT finished it. No distortion of lower symmetry was looked for, except any that an order of spins or orbitals brings, so the crystal may be unstable against one.", "The hull is built from a list of measured and predicted phases of these elements, in the same method. Most of those were relaxed by a learned potential and then loosely by DFT, which in a few left the potential's cell as it was.", "In our tests the cohesive energies of 22 transition metals missed by 0.4 eV per atom on average, and a compound carries its elements' errors in proportion.", "The states at the Fermi level are averaged over about 0.1 eV.", "A label such as Fe1 counts that element's sites, in the structure's order.", "The formation energy is relative to ferromagnetic bcc Fe and ferromagnetic fcc Co (lower in r²SCAN than its usual form).", "r²SCAN puts the magnetic metals Cr, Fe and Co too low in energy beside many of their compounds, so one that has been made can seem unstable, most of all where that element is among its competing phases. In our tests, the formation energies of CoSb, Co₂P, Zr₂Co, HfCo₂, FeGe, FeSi and Cr₃Si lay about 0.1 to 0.2 eV per atom above measured ones, but those of Pt's alloys with Cr or Fe (CrPt₃, FePt, FePt₃ and Fe₃Pt) lay about as far below.", "r²SCAN can give a metal moments that are too large, or that the real one lacks, and can choose the wrong order."], "values": {"formation_energy_eV_per_atom": -0.052, "energy_above_hull_meV_per_atom": 17, "cohesive_energy_eV_per_atom": 4.72, "band_gap_eV": 0.0, "states_at_fermi_level_per_eV_per_atom": 0.63, "unenhanced_sommerfeld_coefficient_mJ_per_K2_per_mol_of_atoms": 1.48, "density_g_per_cm3": 8.06, "volume_Å3_per_atom": 11.58, "magnetic_order": "ferromagnetic", "kind_of_order_is_decided_in_this_method": true, "net_moment_μB_per_formula_unit": 20.23, "dimensions_of_bonding": 3, "is_polar": false, "nearest_neighbours_Å": {"Fe–Co": 2.44, "Fe–Fe": 2.46}, "neighbours": {"Fe1": "14 Fe (2 at 2.47, 6 at 2.48 and 6 at 2.85 Å)", "Fe2": "10 Fe (4 at 2.46, 2 at 2.48 and 4 at 2.83 Å) and 4 Co (2 at 2.47 and 2 at 2.85 Å)", "Fe3": "14 Fe (8 at 2.47 to 2.48 and 6 at 2.85 to 2.87 Å)", "Fe4": "2 Co at 2.44 and 2.85 Å and 12 Fe (7 at 2.46 to 2.48 and 5 at 2.83 to 2.88 Å)", "Co": "12 Fe (4 at 2.44, 2 at 2.47 and 6 at 2.85 Å) and 2 Co at 2.48 Å"}, "lowest_mixture_of_other_formulas": [{"formula": "Fe4Co", "space_group": "I4/mmm", "share_of_atoms": 0.625, "formation_energy_eV_per_atom": -0.109, "structure_is_from": "Alexandria"}, {"formula": "Fe", "share_of_atoms": 0.375}], "energy_above_that_mixture_meV_per_atom": 17}, "structure": {"cell": {"a": 2.481, "b": 8.028, "c": 4.725, "beta": 100.11}, "sites": [["Fe", "1a", 0, 0, 0], ["Fe", "1b", 0, 0.5, 0], ["Fe", "1g", 0.5, 0, 0.5], ["Fe", "4o", 0.2559, 0.2518, 0.7493], ["Co", "1h", 0.5, 0.5, 0.5]], "relaxed_in": "r²SCAN", "before_relaxation": {"source": "a calculated one from the Alexandria database", "space_group": "P2/m", "cell": {"a": 2.457, "b": 8.047, "c": 4.718, "beta": 100.1}, "sites": [["Fe", "1a", 0, 0, 0], ["Fe", "1b", 0, 0.5, 0], ["Fe", "1g", 0.5, 0, 0.5], ["Fe", "4o", 0.2519, 0.251, 0.7502], ["Co", "1h", 0.5, 0.5, 0.5]]}}, "notes_on_the_results": {"notes": ["Another structure of this formula, one from the Materials Project in space group Im-3m, lies 8 meV per atom below the crystal. That structure has a formation energy of −0.060 eV per atom and 11.7 Å³ per atom, and is listed with 8 atoms in its primitive cell. On its own mesh of k-points, that structure's gap is zero in r²SCAN."]}, "run_times": {"relaxation_and_ground_state": ["The learned potential PET-OMat, first guess at the structure, which DFT may not use (8 atoms): 6 s on 4 vCPUs (AMD EPYC).", "r²SCAN single point, 2 runs (8 atoms): 15 s (120 k-points, spin-polarised) and 19 s (504 k-points, light settings) on 4 vCPUs (AMD EPYC).", "r²SCAN single point, 22 runs (spin-polarised): from 9 s (8 atoms, 504 k-points, light settings) to 37 s (8 atoms, 960 k-points) on 16 vCPUs (AMD EPYC), summing to 6.0 min.", "r²SCAN relaxation, 5 runs (8 atoms, spin-polarised): from 20 s (416 k-points, 6 steps) to 74 s (416 k-points, 11 steps) on 16 vCPUs (AMD EPYC), summing to 3.6 min.", "r²SCAN single point, 13 runs (spin-polarised, light settings): from 49 s (8 atoms, 504 k-points) to 8.8 min (16 atoms, 256 k-points) on 16 vCPUs (AMD EPYC), summing to 60 min.", "r²SCAN single point with band energies, 2 runs (8 atoms, 960 k-points, bands at 342 k-points, spin-polarised): 35 to 37 s each on 16 vCPUs (AMD EPYC).", "Together these used 19 vCPU-hours."]}}